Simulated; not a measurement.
{"material": "amorphous Si₅₉B₄₁ oxide", "family": "silicate glasses and oxynitrides", "design": {"base": "Si", "second": "B", "second_percent": 41, "third": null, "third_percent": 0, "fourth": null, "fourth_percent": 0, "nitrogen": 0}, "nominal_atomic_percent": {"B": 14.67, "O": 64.22, "Si": 21.11}, "method": "One cell of this glass, which learned potentials quenched from the melt and DFT then relaxed. One cell's values scatter about the glass's. Springs kept the hot anions from pairing. So fast a quench leaves more disorder than a real glass has, and the composition may really crystallise or unmix. VASP then calculated the cells in r²SCAN+rVV10 at one k-point, without spin. A cell counts as relaxed if no force is over 0.15 eV/Å. A learned potential proposes how the ions follow a strain or a field, and directions in which it slides are pinned. That can leave one cell's modulus a fifth too high. The moduli are Voigt's averages, an upper bound. Neighbours are counted within 1.32 times the cation's usual distance to its three nearest anions, and their means are over the cations. The mean bond length averages each kind of bond's median. The formation energy is from the elements' crystals and molecules, whose runs had their own cutoff and k-meshes, with no correction. The electrons' responses are plain r²SCAN's. The spectrum is of independent electrons on a finer mesh, with the empty bands raised by HSE06's shift. Tauc's line is fitted where α is 30,000 to 200,000 per cm, and no gap is given where it ends well below the cells' lowest transitions. The index is at 633 nm, from ε∞ in a finite field, with that spectrum's dispersion.", "check_against_measurements": {"summary": "Against measurements on dense films and bulk glasses of oxides and oxynitrides, this method's mean error, and its root-mean-square error in a change, were: density 1% low and 5% (45 cases); Young's modulus 18% low and 21% (29 cases); index 1% high and 3% (34 cases); dielectric constant κ 3% low and 37% (76 cases); Tauc gap 13% low and 23% (31 cases, and 1 with no value). Over amorphous materials of all sorts, they were 1% high and 2% for 50 bond lengths, and 1% high and 13% for 53 coordination numbers. No formation energy or thermal conductivity was compared.", "properties": {"density": {"bar": "met", "least_change_taken_as_resolved": "12%"}, "Young's modulus": {"bar": "missed, with an error in a change of 21% (23% among films), against a bar of 11% and 64% for predicting no change", "least_change_taken_as_resolved": "26%"}, "refractive index": {"bar": "missed, with an error in a change of 4.1% among films, against a bar of 3.5% and 19% for predicting no change", "least_change_taken_as_resolved": "7%"}, "dielectric constant κ": {"bar": "missed, with an error in a change of 37% (45% among films), against a bar of 15% and 90% for predicting no change", "least_change_taken_as_resolved": "45%"}, "Tauc gap": {"bar": "missed, with an error in a change of 23%, against a bar of 9% and 39% for predicting no change", "least_change_taken_as_resolved": "26%"}, "mean bond length": {"bar": "missed, with an error in a change of 2.7% among films, against a bar of 2% and 22% for predicting no change", "least_change_taken_as_resolved": "4%"}, "mean coordination number": {"bar": "missed, with an error in a change of 13% (15% among films), against a bar of 10% and 69% for predicting no change", "least_change_taken_as_resolved": "17%"}}}, "atoms_in_the_cell": {"B": 16, "O": 66, "Si": 21}, "density_g_per_cm3": 2.112, "youngs_modulus_gpa": 49.176, "mean_coordination": 3.568, "mean_bond_length_angstrom": 1.526, "formation_energy_ev_per_atom": -2.793, "static_dielectric_constant": 3.674, "refractive_index": 1.47, "tauc_gap_ev": 8.308, "bulk_modulus_gpa": 27.509, "shear_modulus_gpa": 20.455, "electronic_dielectric_constant": 2.138, "hse06_gap_between_levels_at_gamma_ev": 7.257, "failures": [], "structure_from_the_learned_potential": {"cubic_cell_side_angstrom": 11.283, "positions_angstrom": {"B": [[9.176, 7.999, 6.899], [0.881, 1.688, 9.783], [5.288, 4.478, 2.837], [2.925, 3.715, 3.38], [10.188, 2.578, 3.518], [7.238, 4.352, 8.875], [8.477, 0.235, 10.904], [10.884, 6.613, 3.804], [0.469, 11.022, 5.462], [10.583, 9.951, 7.41], [0.683, 10.378, 9.268], [7.318, 4.567, 1.237], [4.801, 0.966, 3.171], [4.966, 4.704, 10.176], [8.873, 4.757, 0.297], [9.259, 0.772, 2.079]], "O": [[1.979, 7.974, 0.189], [0.668, 9.178, 2.196], [8.542, 3.885, 1.363], [5.009, 10.609, 0.367], [2.114, 7.03, 8.92], [9.482, 2.408, 4.695], [3.204, 4.709, 8.054], [9.488, 1.879, 7.338], [6.077, 0.94, 2.639], [5.564, 5.471, 3.733], [9.952, 4.852, 10.808], [0.697, 4.108, 0.958], [4.847, 6.02, 10.539], [11.201, 2.543, 10.256], [1.078, 4.85, 9.752], [7.855, 7.719, 6.791], [10.464, 7.912, 3.933], [6.505, 10.582, 4.644], [2.414, 10.458, 0.747], [5.193, 3.03, 7.096], [10.154, 1.716, 2.474], [8.537, 0.108, 3.032], [4.627, 1.521, 9.108], [10.853, 9.749, 8.725], [10.092, 7.006, 7.102], [7.504, 10.557, 10.91], [3.968, 3.817, 10.474], [0.561, 0.381, 9.663], [7.487, 5.362, 8.002], [4.034, 9.804, 4.948], [9.807, 4.376, 6.58], [3.5, 1.499, 0.169], [0.886, 5.447, 7.202], [3.236, 8.692, 2.543], [6.755, 9.715, 2.098], [0.382, 2.661, 6.029], [8.802, 0.878, 9.74], [5.75, 6.351, 6.263], [1.554, 0.52, 5.182], [1.817, 9.651, 9.419], [0.111, 10.855, 6.76], [4.039, 8.446, 9.902], [2.813, 2.497, 6.586], [4.638, 1.104, 4.523], [1.657, 8.654, 4.596], [9.576, 9.294, 6.783], [8.188, 3.385, 9.067], [3.833, 4.734, 5.544], [6.085, 7.457, 8.677], [11.082, 5.867, 4.909], [2.102, 2.2, 9.422], [2.163, 4.768, 2.956], [3.743, 0.527, 2.466], [5.017, 0.198, 6.843], [11.038, 3.634, 3.409], [11.199, 6.097, 2.576], [7.675, 5.49, 0.236], [9.185, 0.554, 0.74], [7.01, 1.341, 7.906], [11.067, 10.429, 4.434], [6.231, 8.272, 11.221], [2.323, 2.698, 4.048], [6.132, 4.287, 1.778], [4.236, 3.613, 2.968], [3.855, 7.228, 4.664], [6.064, 4.197, 9.55]], "Si": [[4.763, 5.975, 5.06], [5.055, 11.018, 5.299], [5.338, 7.512, 10.101], [1.834, 5.499, 8.498], [3.764, 3.766, 6.839], [5.435, 1.518, 7.714], [0.615, 4.621, 2.473], [10.757, 5.683, 6.477], [6.387, 9.778, 0.511], [7.0, 10.953, 3.131], [8.39, 1.866, 8.541], [0.302, 9.065, 3.767], [1.767, 2.097, 5.434], [3.714, 0.107, 0.904], [2.447, 8.251, 9.921], [10.071, 2.83, 6.162], [6.786, 6.708, 7.445], [3.582, 2.289, 10.071], [2.081, 9.03, 1.422], [3.231, 8.625, 4.182], [0.103, 4.074, 10.753]]}}, "structure_relaxed_by_dft": {"cubic_cell_side_angstrom": 11.266, "positions_angstrom": {"B": [[9.181, 7.957, 6.894], [0.856, 1.699, 9.775], [5.293, 4.465, 2.825], [2.937, 3.691, 3.372], [10.157, 2.601, 3.5], [7.208, 4.321, 8.861], [8.466, 0.215, 10.887], [10.871, 6.619, 3.802], [0.513, 10.985, 5.45], [10.584, 9.913, 7.398], [0.672, 10.369, 9.273], [7.319, 4.604, 1.217], [4.801, 0.991, 3.179], [4.935, 4.704, 10.163], [8.876, 4.804, 0.273], [9.254, 0.763, 2.083]], "O": [[1.999, 7.954, 0.181], [0.649, 9.142, 2.177], [8.587, 4.02, 1.423], [4.982, 10.592, 0.377], [2.118, 7.034, 8.882], [9.412, 2.458, 4.662], [3.244, 4.718, 8.05], [9.445, 1.873, 7.314], [6.085, 0.959, 2.658], [5.554, 5.456, 3.73], [9.956, 4.889, 10.768], [0.711, 4.118, 0.957], [4.828, 6.017, 10.549], [11.163, 2.565, 10.244], [1.109, 4.852, 9.739], [7.865, 7.654, 6.767], [10.425, 7.913, 3.931], [6.483, 10.568, 4.657], [2.391, 10.45, 0.759], [5.177, 3.011, 7.048], [10.142, 1.723, 2.466], [8.536, 0.099, 3.045], [4.592, 1.545, 9.093], [10.825, 9.742, 8.724], [10.113, 6.978, 7.122], [7.476, 10.537, 10.902], [3.94, 3.82, 10.48], [0.552, 0.388, 9.672], [7.478, 5.301, 7.958], [4.007, 9.794, 4.939], [9.822, 4.358, 6.575], [3.469, 1.502, 0.173], [0.924, 5.403, 7.177], [3.223, 8.681, 2.538], [6.73, 9.71, 2.111], [0.347, 2.567, 5.959], [8.795, 0.844, 9.715], [5.72, 6.325, 6.265], [1.619, 0.478, 5.18], [1.809, 9.642, 9.416], [0.168, 10.785, 6.749], [4.051, 8.437, 9.855], [2.766, 2.518, 6.595], [4.631, 1.119, 4.535], [1.633, 8.634, 4.58], [9.576, 9.255, 6.771], [8.149, 3.35, 9.1], [3.804, 4.723, 5.516], [6.111, 7.406, 8.681], [11.077, 5.873, 4.906], [2.075, 2.214, 9.405], [2.177, 4.759, 2.97], [3.746, 0.541, 2.472], [4.977, 0.187, 6.85], [11.024, 3.647, 3.403], [11.207, 6.106, 2.576], [7.635, 5.453, 0.13], [9.167, 0.543, 0.743], [6.98, 1.332, 7.906], [11.066, 10.443, 4.406], [6.213, 8.252, 11.227], [2.333, 2.675, 4.038], [6.141, 4.314, 1.762], [4.249, 3.588, 2.952], [3.839, 7.216, 4.657], [6.012, 4.203, 9.502]], "Si": [[4.745, 5.962, 5.049], [5.028, 11.003, 5.304], [5.34, 7.495, 10.092], [1.86, 5.495, 8.48], [3.753, 3.764, 6.82], [5.408, 1.513, 7.704], [0.631, 4.625, 2.475], [10.77, 5.664, 6.472], [6.362, 9.764, 0.524], [6.994, 10.94, 3.149], [8.37, 1.844, 8.536], [0.281, 9.061, 3.749], [1.774, 2.065, 5.415], [3.691, 0.115, 0.912], [2.458, 8.246, 9.894], [10.035, 2.811, 6.134], [6.785, 6.663, 7.427], [3.548, 2.299, 10.063], [2.07, 9.013, 1.415], [3.211, 8.611, 4.177], [0.117, 4.094, 10.735]]}}, "run_times": ["melt and quench on the learned potential PET-MAD-S 1.6 (with VASP's single points, to correct its pressure), 2 runs (98 atoms): 6,881 to 7,261 s each on 4 vCPUs (AMD EPYC).", "r²SCAN+rVV10 relaxation in VASP, 6 runs (98 to 103 atoms): 209 to 1,478 s each on 16 vCPUs (AMD EPYC, Intel Xeon).", "r²SCAN response to a field in VASP, 4 runs (98 to 103 atoms): 693 to 1,328 s each on 16 vCPUs (AMD EPYC, Intel Xeon).", "r²SCAN response to a field in VASP (again, by damped steps, as the Born charges had missed their sum rule), 3 runs (98 to 103 atoms): 842 to 2,381 s each on 16 vCPUs (AMD EPYC, Intel Xeon).", "r²SCAN+rVV10 force constants in VASP, 4 runs (98 to 103 atoms): 321 to 613 s each on 16 vCPUs (AMD EPYC, Intel Xeon).", "r²SCAN+rVV10 elastic constants in VASP, 6 runs (98 to 103 atoms): 625 to 2,068 s each on 16 vCPUs (AMD EPYC, Intel Xeon).", "HSE06 levels in VASP, 4 runs (98 to 103 atoms): 84 to 139 s each on 16 vCPUs (AMD EPYC).", "r²SCAN optical spectrum in VASP, 4 runs (98 to 103 atoms): 345 to 473 s each on 16 vCPUs (AMD EPYC, Intel Xeon).", "melt and quench on the learned potential PET-MAD-S 1.6, 4 runs (98 to 103 atoms): 3,128 to 8,639 s each on 4 vCPUs (AMD EPYC, Intel Xeon)."]}